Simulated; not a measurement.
{"series": "Rh(acac)2* → Rh(acac)* + acac* (acac is acetylacetonate, C5H7O2), on the clean faces of conductors", "what_changes": "the face", "about": "These values are gathered from the members' own records, and the series may have further members that aren't given here. A pair of members is compared in the methods that have both. The methods disagree on it if two put it in opposite orders, each by more than any stated margin, and it's otherwise too close to tell if one is within that margin. Signs are counted likewise. A percentage is null where the mean size is within the margin. Agreement between methods doesn't show that they're right.", "quantities": [{"quantity": "the reaction's energy, in eV", "methods_and_checks": ["Plane-wave PAW DFT. rev-vdW-DF2 made the structures and vibrations, from starts that learned potentials proposed, and r²SCAN+rVV10, optB88-vdW and RPBE are single points on those structures. optB88-vdW is close kin to rev-vdW-DF2, so their agreement shows little, and RPBE has no dispersion, so it binds large fragments too weakly. A star marks what is adsorbed. Each fragment is alone in its cell on a clean face, where a film that grows is crowded and rough. Energies are electronic, with no zero-point energy unless they say so. Against 9 binding energies of H, O and small molecules on Ru, Rh and Ir, derived from measurements, the mean absolute error was 0.33 eV (29% of the mean size) in rev-vdW-DF2, 0.49 (43%) in r²SCAN+rVV10, 0.33 (29%) in optB88-vdW and 0.29 (25%) in RPBE. In rev-vdW-DF2, all of them were too strong. RPBE's error is mostly that of NH₃ and two alkanes, which it binds too weakly or not at all. In rev-vdW-DF2, 7 differences between them of over 0.2 eV (0.61 on average) were 25% off, and 100% had the right sign. So rev-vdW-DF2 missed our pass mark (0.2 eV and 25%, with differences under 50% off and 85% right in sign). Trends between faces are barely tested. No measured case had a halogen, a precursor or a large ligand, or was on Mo or a compound. In all 26 whole reactions that were checked against tabulated enthalpies (of metal halides, carbonyls and RuO₄), all four methods put the way from the gaseous precursor to the film too far uphill, by a mean 1.6 to 1.9 eV a molecule (47% to 57% of the mean size). Their spread doesn't show this error, and how it's shared among the steps is unknown."], "members": [{"member": "MnP-type RhSi(011)", "rev-vdW-DF2": -0.9, "r²SCAN+rVV10": -0.89, "optB88-vdW": -0.7, "RPBE": -0.27}, {"member": "Rh(100)", "rev-vdW-DF2": -0.18, "r²SCAN+rVV10": -0.1, "optB88-vdW": -0.08, "RPBE": -0.42}, {"member": "Rh(111)", "rev-vdW-DF2": 0.8, "r²SCAN+rVV10": 0.98, "optB88-vdW": 0.78, "RPBE": 0.25}, {"member": "Rh(211)", "rev-vdW-DF2": -0.3, "r²SCAN+rVV10": -0.34, "optB88-vdW": -0.27, "RPBE": -0.4}, {"member": "RhAl(110)", "rev-vdW-DF2": -0.06, "r²SCAN+rVV10": -0.1, "optB88-vdW": 0.05, "RPBE": 0.07}], "agreement": {"margin": 0.05, "all methods but RPBE": {"on_each_member's_sign": {"agree": 4, "disagree": 0, "too_close_to_tell": 1}, "on_each_pair's_order": {"agree": 9, "disagree": 0, "too_close_to_tell": 1}}, "all methods": {"on_each_member's_sign": {"agree": 4, "disagree": 1}, "on_each_pair's_order": {"agree": 6, "disagree": 2, "too_close_to_tell": 2}}, "r²SCAN+rVV10 against rev-vdW-DF2": {"on_each_member's_sign": {"agree": 5, "disagree": 0}, "on_each_pair's_order": {"agree": 9, "disagree": 0, "too_close_to_tell": 1}, "mean_difference": 0.038, "mean_absolute_difference_as_percent_of_the_mean_size": 15.6, "mean_absolute_difference_in_changes_between_members_as_percent_of_their_mean_size": 15.4}, "optB88-vdW against rev-vdW-DF2": {"on_each_member's_sign": {"agree": 4, "disagree": 0, "too_close_to_tell": 1}, "on_each_pair's_order": {"agree": 10, "disagree": 0}, "mean_difference": 0.084, "mean_absolute_difference_as_percent_of_the_mean_size": 20.5, "mean_absolute_difference_in_changes_between_members_as_percent_of_their_mean_size": 14.3}, "RPBE against rev-vdW-DF2": {"on_each_member's_sign": {"agree": 4, "disagree": 1}, "on_each_pair's_order": {"agree": 7, "disagree": 2, "too_close_to_tell": 1}, "mean_difference": -0.026, "mean_absolute_difference_as_percent_of_the_mean_size": 73.7, "mean_absolute_difference_in_changes_between_members_as_percent_of_their_mean_size": 75.0}}}, {"quantity": "the barrier, as the rise from the reactants to the highest of them, the top and the products, in eV", "methods_and_checks": ["Plane-wave PAW DFT. rev-vdW-DF2 made the structures and vibrations, from starts that learned potentials proposed, and r²SCAN+rVV10, optB88-vdW and RPBE are single points on those structures. optB88-vdW is close kin to rev-vdW-DF2, so their agreement shows little, and RPBE has no dispersion, so it binds large fragments too weakly. A star marks what is adsorbed. Each fragment is alone in its cell on a clean face, where a film that grows is crowded and rough. Energies are electronic, with no zero-point energy unless they say so. Against 15 barriers of small molecules on Ru, Rh, Ir and NiAl, derived from measurements (three are those of functionals that match molecular beams, one of them RPBE), the mean absolute error was 0.41 eV (46% of the mean size) in rev-vdW-DF2, 0.50 (55%) in r²SCAN+rVV10, 0.35 (39%) in optB88-vdW and 0.16 (18%) in RPBE. On average rev-vdW-DF2 put the 7 from the gas 0.56 eV (77%) too low, the 5 splittings on the surface 0.29 eV (31%) too low and the 3 recombinations 0.28 eV (22%) too high. In rev-vdW-DF2, 29 differences between them of over 0.2 eV (0.87 on average) were 58% off, and 86% had the right sign. So rev-vdW-DF2 missed our pass mark (0.2 eV and 25%, with differences under 50% off and 85% right in sign). RPBE met it. Trends between faces are barely tested. No measured case had a halogen, a precursor or a large ligand, or was on Mo or a silicide. In all 26 whole reactions that were checked against tabulated enthalpies (of metal halides, carbonyls and RuO₄), all four methods put the way from the gaseous precursor to the film too far uphill, by a mean 1.6 to 1.9 eV a molecule (47% to 57% of the mean size). Their spread doesn't show this error, and how it's shared among the steps is unknown."], "members": [{"member": "MnP-type RhSi(011)", "rev-vdW-DF2": 0.46, "r²SCAN+rVV10": 0.58, "optB88-vdW": 0.43, "RPBE": 0.34}, {"member": "Rh(100)", "note": "The reactants are still whole on both sides of this saddle, so it only changes how they're bound. ", "rev-vdW-DF2": 0.69, "r²SCAN+rVV10": 0.78, "optB88-vdW": 0.73, "RPBE": 0.43}, {"member": "Rh(111)", "rev-vdW-DF2": 1.12, "r²SCAN+rVV10": 1.29, "optB88-vdW": 1.1, "RPBE": 0.79}, {"member": "Rh(211)", "rev-vdW-DF2": 0.53, "r²SCAN+rVV10": 0.5, "optB88-vdW": 0.45, "RPBE": 0.63}, {"member": "RhAl(110)", "rev-vdW-DF2": 0.87, "r²SCAN+rVV10": 0.89, "optB88-vdW": 0.76, "RPBE": 0.44}], "agreement": {"margin": 0.05, "all methods but RPBE": {"on_each_member's_sign": {"agree": 5, "disagree": 0}, "on_each_pair's_order": {"agree": 8, "disagree": 1, "too_close_to_tell": 1}}, "all methods": {"on_each_member's_sign": {"agree": 5, "disagree": 0}, "on_each_pair's_order": {"agree": 6, "disagree": 3, "too_close_to_tell": 1}}, "r²SCAN+rVV10 against rev-vdW-DF2": {"on_each_member's_sign": {"agree": 5, "disagree": 0}, "on_each_pair's_order": {"agree": 9, "disagree": 1}, "mean_difference": 0.074, "mean_absolute_difference_as_percent_of_the_mean_size": 11.7, "mean_absolute_difference_in_changes_between_members_as_percent_of_their_mean_size": 30.1}, "optB88-vdW against rev-vdW-DF2": {"on_each_member's_sign": {"agree": 5, "disagree": 0}, "on_each_pair's_order": {"agree": 8, "disagree": 0, "too_close_to_tell": 2}, "mean_difference": -0.04, "mean_absolute_difference_as_percent_of_the_mean_size": 7.6, "mean_absolute_difference_in_changes_between_members_as_percent_of_their_mean_size": 21.7}, "RPBE against rev-vdW-DF2": {"on_each_member's_sign": {"agree": 5, "disagree": 0}, "on_each_pair's_order": {"agree": 7, "disagree": 2, "too_close_to_tell": 1}, "mean_difference": -0.208, "mean_absolute_difference_as_percent_of_the_mean_size": 33.8, "mean_absolute_difference_in_changes_between_members_as_percent_of_their_mean_size": 76.5}}}]}